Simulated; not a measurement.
{"property": "capture of carriers at a defect's level", "host": "zinc-blende GaAs", "formula": "GaAs", "space_group": "F-43m", "defect": "S on a site of As next to a vacancy of Ga", "symbol": "S_As–v_Ga", "level": "(0/-1)", "series": ["Capture at the levels of S_As–v_Ga in zinc-blende GaAs", "Capture at the (0/-1) level of S_As in zinc-blende GaAs, alone and with a neighbouring defect", "Capture at the (0/-1) level of v_Ga in zinc-blende GaAs, alone and with a neighbouring defect"], "method": "Every value is calculated by DFT, and not measured, in our plane-wave PAW DFT code. Each is under its method's name: the screened hybrid HSE06; DD-r²SCAN, which is r²SCAN with a share of 1/ε∞ = 0.086 of unscreened exact exchange; the middle-range hybrid HISS; or plain r²SCAN, whose gap is too narrow. The cell has 216 sites, on r²SCAN's lattice, with one mean-value k-point and smooth cutoffs centred on 300 eV (HSE06 and HISS) and 360 eV (DD-r²SCAN and r²SCAN). The defect's runs and the band edges take large frozen cores for As. Each charge's start came from a search of many sites, shapes and spins in r²SCAN and HSE06, on an earlier build. HSE06 relaxed those starts. To find two states that a downhill path joins, one charge's structure is then given the other charge and relaxed. Each method relaxed both states at those spins, and followed each along the line through the minima, with closed shells kept unpolarised. Lower electronic states were searched for at both minima's structures, and not at the other points. The points take a looser SCF tolerance than the default, which moved a test's energy by under 0.2 meV. Where the carrier leaves its orbital on the defect, the difference of the two curves is extended as a straight line. Levels have Kumagai and Oba's correction (Phys. Rev. B 89, 195205), and count from that method's own band edges. The ions beyond the cell are added, as a second vibration that a point charge displaces, to the relaxation energies, Huang–Rhys factors, light, barriers and cross-sections. Cross-sections follow Alkauskas, Yan and Van de Walle (Phys. Rev. B 90, 075202), on each method's anharmonic curves. All take HSE06's electron–phonon coupling with the bands within 26 meV of the edge, uncorrected for the cell's charge, and a point charge's Sommerfeld factor at HSE06's harmonic mean mass. That analysis is by our own code. There is no spin–orbit coupling, dispersion term, vibrational entropy or narrowing of the gap by vibrations.", "lab_check": {"result": "This kind missed most of the marks that were set before it was compared with measurements. Only its levels passed. The figures are HSE06's, mostly for Si, Ge and GaN, and no gate oxide or silicon nitride was checked.", "levels": "Passed in HSE06 and DD-r²SCAN, and missed in the other two. 55 of 57 were found, and missed by 0.13 eV on average (10% of the gap), and by up to 0.67. DD-r²SCAN's missed by 0.13, HISS's by 0.18 and r²SCAN's by 0.28. Differences within a host missed by 0.14 eV, which is 90% of their mean size, though those over 0.2 eV had the right sign in 93% of pairs. The only three in oxides (Ga₂O₃ and ZnO) were all about 0.4 eV too shallow (34 to 71% of their depth). HSE06's gaps of GaN and AlN are 8% too narrow, and the other hybrids' 5 to 16% too wide. Oxides' gaps may be further off.", "relaxation_energies": "Missed. 20 were too large by 0.17 eV on average (53% of the measured mean), as an offset and not a factor, and the other hybrids' were larger still. In GaN about 0.07 eV of that comes from how the measured ones are defined. Changes within a host were good to 28%, and those over 0.1 eV had the right sign in 96% of pairs. Ten phonon energies were 37% too low, largely as they leave out the ions beyond the cell.", "light": "Missed. All 16 energies were too low, by 0.45 eV on average (17%; DD-r²SCAN's missed by 12% and HISS's by 11%) and by up to 1.3 in ZnO, though changes over 0.2 eV within a host all had the right sign. Ten widths in GaN were within 11% on average, but their order was unreliable.", "cross_sections": "Missed badly. 30 of 44 got a value. The 16 that release under three times their relaxation energy were off by a median factor of 10, and by up to 10⁵. The other 14 were off by a median factor of about 6,000, and by up to 10¹⁰ or more, nearly all too low, as were all 7 at attractive centres.", "barriers": "Missed. The cross-sections' own had a value for only 11, which missed by 0.02 eV on average, or as much as their size. Of the 16 classical barriers on the curves, 8 were under 0.1 eV, and the rest were 0.12 to 2.3 eV. So a high barrier or a small cross-section here doesn't show that the real capture is slow."}, "known_error": "A random sample, of 69 levels of 25 defects, was repeated in HSE06 in a cell about twice as large, at one k-point. In gaps over 2 eV the levels moved by 0.3% of the gap on average, the relaxation energies by 1.5% of their mean and the barriers by 5% of theirs. In narrower gaps those were 1.3%, 7% and 27%, the last mostly in a few cases. Cross-sections typically moved under twofold, but at worst by over 10⁵ (in Ge). By the later, fuller set of those repeats, about one in nine distances between the minima, and one in seven Huang–Rhys factors, moved by 10% or more. Searching 26 crossings in all coordinates changed their barriers by about 20% of their mean, and lowered 5 by over 0.1 eV. In a small cell, VASP's HSE06 repeated 172 sums of the two relaxation energies to 0.3% of their mean in the wider gaps, and to 0.5% in the narrower. In one more it ended in another electronic state, and was 55% higher. A barrier that rests on an extended curve is rough. Searching 61 defects again, with three times the random moves, found a lower state at 7 of their 183 stable charges (4%).", "definitions": "Q is the mass-weighted distance along the straight line from the higher charge's minimum (x = 0) to the lower's (x = 1). A charge's relaxation energy is its energy at the other's structure above its own minimum. Its phonon energy is from the cell's curvature along Q about that minimum, and its Huang–Rhys factor counts the phonons in its relaxation. A barrier on the curves is the least classical energy at which the two states meet, with the carrier at its band's edge. Tunnelling or a crossing off the line can make a real activation energy far lower, and a repulsive centre's field adds to it. Marcus's is (released − λ)²/4λ, for the mean relaxation energy λ, where the two are within twofold. A capture is inverted if it releases more than the final charge's relaxation energy. Light's energies are vertical ones, between the level and that band's edge. They're given where they lie in the gap and both charges keep the carrier on the defect, and don't show that it glows. A width is at half height, for a Gaussian. It takes one vibration along the line for all those in the cell, and so is narrower than they would give wherever soft and stiff ones both take part. A cross-section is for direct capture by many phonons alone, into one final structure, and is the coefficient over √(3kT/m), with the density-of-states mass. It leaves out capture through excited or hydrogen-like states, other vibrations, Auger capture and light, so a real one can be far larger. The carrier is taken to be in its band, though many oxides trap holes by themselves. A host's atom between the sites, with an empty site beside it, has sometimes just swung aside by about 1 Å, with its bonds whole. A small v is a vacancy.", "notes_with_values_in_HSE06_unless_they_name_another_method": ["Some of these results are doubtful; see the notes after them."], "band_gap_eV": {"HSE06": 1.35, "DD-r²SCAN": 1.35, "HISS": 1.72, "r²SCAN": 0.96}, "level_above_valence_band_eV": {"HSE06": 0.2, "DD-r²SCAN": 0.22, "HISS": 0.38, "r²SCAN": 0.05}, "distance_between_the_minima_u½Å": {"HSE06": 3.04, "DD-r²SCAN": 2.99, "HISS": 4.19, "r²SCAN": 1.75}, "longest_move_of_an_atom_Å": {"HISS": 0.35, "r²SCAN": 0.08}, "part_of_each_relaxation_energy_from_ions_beyond_the_cell_eV": 0.01, "states": [{"charge": 0, "net_spin_μB": 2, "structure_in_HSE06": "One S lies on a 4-fold site of As, with 3 Ga at 2.37 Å. A 4-fold site of Ga is empty, 2.55 Å from the S.", "relaxation_is_a_rough_one_from_an_extended_curve_in": "HSE06, DD-r²SCAN and r²SCAN", "relaxation_energy_eV": {"HSE06": 0.14, "DD-r²SCAN": 0.12, "HISS": 0.24, "r²SCAN": 0.04}, "phonon_energy_meV": {"HSE06": 11, "DD-r²SCAN": 11, "HISS": 12, "r²SCAN": 8}, "Huang_Rhys_factor": {"HSE06": 12.0, "DD-r²SCAN": 10.0, "HISS": 19.0, "r²SCAN": 3.7}}, {"charge": -1, "net_spin_μB": 1, "structure_in_HSE06": "One S lies on a 4-fold site of As, with 3 Ga at 2.37 Å. A 4-fold site of Ga is empty, 2.56 Å from the S.", "relaxation_energy_eV": {"HSE06": 0.17, "DD-r²SCAN": 0.16, "HISS": 0.35, "r²SCAN": 0.07}, "phonon_energy_meV": {"HSE06": 12, "DD-r²SCAN": 12, "HISS": 13, "r²SCAN": 12}, "Huang_Rhys_factor": {"HSE06": 13.0, "DD-r²SCAN": 13.0, "HISS": 25.0, "r²SCAN": 4.7}}], "electron_capture": {"reaction": "S_As–v_Ga(0) + e⁻ → S_As–v_Ga(-1)", "centre": "neutral", "energy_released_eV": {"HSE06": 1.15, "DD-r²SCAN": 1.13, "HISS": 1.33, "r²SCAN": 0.91}, "barrier_rests_on_an_extended_curve_in": "HSE06, DD-r²SCAN, HISS and r²SCAN", "barrier_on_the_curves_eV": {"HSE06": 1.62, "DD-r²SCAN": 1.59, "HISS": "0.7 to 1.6, by where the extension begins", "r²SCAN": "1.4 to 2.4, by where the extension begins"}, "Marcus's_barrier_eV": {"HSE06": 1.58, "DD-r²SCAN": 1.74, "HISS": 0.92, "r²SCAN": "over 2.5"}, "emitted_light_eV": {"HSE06": 0.98, "DD-r²SCAN": 0.97, "HISS": 0.98, "r²SCAN": 0.84}, "its_width_at_0_K_eV": {"HSE06": 0.11, "DD-r²SCAN": 0.11, "r²SCAN": 0.09}, "absorbed_light_that_frees_the_carrier_eV": {"HISS": 1.57}, "doubts_on_the_cross_section": "In HSE06 the capture releases over three times its relaxation energy, where one vibration gives far too little, and other routes usually take over. The coupling along the line is very weak, as it is where symmetry forbids it, so other vibrations, or a band just past the edge, may carry the capture.", "direct_multiphonon_cross_section_at_300_K_cm²": {"HSE06": "under 1e-24", "DD-r²SCAN": "under 1e-24"}, "in_HSE06": {"coupling_eV_per_u½Å": 0.0006, "coupling_taken_at": "S_As–v_Ga(0)", "Sommerfeld_factor_at_300_K": 1.0}}, "hole_capture": {"reaction": "S_As–v_Ga(-1) + h⁺ → S_As–v_Ga(0)", "centre": "attractive", "energy_released_eV": {"HSE06": 0.2, "DD-r²SCAN": 0.22, "HISS": 0.38, "r²SCAN": 0.05}, "barrier_rests_on_an_extended_curve_in": "HSE06, DD-r²SCAN, HISS and r²SCAN", "barrier_on_the_curves_eV": {"HSE06": 0.01, "DD-r²SCAN": 0.03, "HISS": 0.05, "r²SCAN": 0.0}, "Marcus's_barrier_eV": {"HSE06": 0.0, "DD-r²SCAN": 0.01, "HISS": 0.01, "r²SCAN": 0.0}, "emitted_light_eV": {"HISS": 0.15}, "its_width_at_0_K_eV": {"HISS": 0.1}, "absorbed_light_that_frees_the_carrier_eV": {"HSE06": 0.37, "DD-r²SCAN": 0.38, "HISS": 0.73, "r²SCAN": 0.11}, "doubts_on_the_cross_section": "A value over 7.3e-14 cm² passes what s-wave scattering allows at 300 K, so it only shows that the capture is very fast.", "direct_multiphonon_cross_section_at_300_K_cm²": {"HSE06": 2.4e-13, "DD-r²SCAN": 1.6e-13, "r²SCAN": 1.5e-13}, "its_range_among_the_hybrids_in_decades": 0.2, "in_HSE06": {"coupling_eV_per_u½Å": 0.018, "coupling_taken_at": "S_As–v_Ga(0)", "Sommerfeld_factor_at_300_K": 4.5, "coefficient_at_300_K_cm³_per_s": 3.6e-06, "cross_section_cm²": {"150 K": 4.8e-13, "450 K": 1.5e-13}, "its_activation_energy_near_300_K_eV": -0.03}}, "agreement_between_methods": {"the_level_lies": {"in the gap's lower half": "HSE06, DD-r²SCAN, HISS and r²SCAN"}, "the_lower_barrier_on_the_curves_is": {"the hole's": "HSE06 and DD-r²SCAN"}, "the_electron's_capture_is": {"inverted": "HSE06, DD-r²SCAN, HISS and r²SCAN"}, "the_hole's_capture_is": {"inverted": "HSE06, DD-r²SCAN, HISS and r²SCAN"}, "range_of_λ_among_the_hybrids_as_percent_of_its_mean": 78}, "atoms_in_HSE06": {"orbital_that_takes_the_carrier": "By Löwdin's projections at x = 0.5 and one k-point, which can make like atoms differ, it has 24% on As1 (mostly p), 13% on As2 (mostly p) and 12% on As3 (mostly p), and 16% on the half of the atoms that is furthest from the defect.", "bonds_and_near_distances_that_change_most_Å_from_0_to_-1": ["As2–As3 3.777 → 3.515", "As2–S1 4.015 → 3.929", "As3–S1 4.019 → 3.936", "Ga4–As1 2.468 → 2.428", "Ga5–As1 2.468 → 2.429", "As2–Ga6 2.463 → 2.432", "Ga7–As3 2.463 → 2.433", "Ga8–As4 2.476 → 2.499", "Ga9–As5 2.476 → 2.499"], "shortest_distances_between_a_vacancy's_neighbours_Å": ["As–As 3.62 → 3.56 (4.01 in the perfect crystal)", "As–As 3.62 → 3.56 (4.01 in the perfect crystal)", "As–As 3.78 → 3.51 (4.01 in the perfect crystal)", "As–S 3.91 → 3.85 (4.01 in the perfect crystal)", "As–S 4.02 → 3.93 (4.01 in the perfect crystal)", "As–S 4.02 → 3.94 (4.01 in the perfect crystal)"], "columns": "atom | place at x = 0, in Å from the defect's middle | move to x = 1, in Å | moments at x = 0 and 1, in μB | Bader charges likewise", "nearest_atoms": ["S1 | 0.74 0.73 0.74 | 0.00 0.01 0.00 | 0.01 0.00 | -0.95 -0.95", "As1 | -2.02 0.46 -2.02 | 0.04 0.03 0.04 | 0.28 0.01 | -0.62 -0.64", "As2 | 0.55 -2.08 -2.12 | -0.06 0.01 0.13 | 0.42 0.24 | -0.59 -0.60", "As3 | -2.12 -2.08 0.55 | 0.12 0.01 -0.06 | 0.42 0.26 | -0.59 -0.60", "Ga1 | 2.09 -0.65 2.09 | -0.01 -0.01 -0.01 | 0.00 0.00 | 0.94 0.93", "Ga2 | -0.66 2.09 2.09 | -0.01 0.01 -0.01 | 0.00 0.00 | 0.93 0.93", "Ga3 | 2.09 2.09 -0.66 | -0.01 0.01 -0.01 | 0.00 0.00 | 0.93 0.93", "Ga4 | -3.50 2.00 -0.77 | 0.00 0.02 -0.08 | 0.04 0.01 | 0.79 0.77", "Ga5 | -0.77 2.00 -3.50 | -0.08 0.02 0.00 | 0.04 0.01 | 0.79 0.77", "Ga6 | 2.02 -3.51 -0.76 | -0.01 -0.03 -0.03 | 0.03 0.01 | 0.80 0.78", "Ga7 | -0.75 -3.51 2.02 | -0.03 -0.03 -0.01 | 0.03 0.01 | 0.80 0.78", "Ga8 | 2.03 -0.74 -3.54 | -0.07 -0.03 0.06 | 0.03 0.04 | 0.79 0.79", "Ga9 | -3.54 -0.74 2.04 | 0.06 -0.02 -0.07 | 0.03 0.04 | 0.79 0.79", "As4 | 3.49 -2.15 -4.97 | -0.03 0.01 0.03 | 0.04 0.04 | -0.80 -0.80", "As5 | -4.97 -2.15 3.49 | 0.03 0.01 -0.03 | 0.04 0.04 | -0.80 -0.80"]}, "curves_in_HSE06": {"columns": "x | Q in u½Å | the cell's energy in eV above its own minimum, of S_As–v_Ga(0) | of S_As–v_Ga(-1). Brackets mark a point that the curve leaves out, as one charge's electrons are changing their state there or before it, and a dash one that wasn't obtained.", "points": ["-4.04 | -12.31 | 2.592 | –", "-2.97 | -9.05 | 1.399 | –", "-1.97 | -5.99 | 0.607 | (1.283)", "-1.00 | -3.03 | 0.151 | 0.601", "0.00 | 0.00 | 0.000 | 0.152", "0.25 | 0.76 | 0.009 | 0.085", "0.50 | 1.52 | 0.035 | 0.038", "0.75 | 2.28 | 0.075 | 0.010", "1.00 | 3.04 | (0.121) | 0.000", "1.96 | 5.96 | (0.312) | 0.141", "2.97 | 9.04 | – | 0.609", "3.96 | 12.05 | – | 1.421", "4.93 | 15.01 | – | 2.647"]}, "host_crystal": {"primitive_cell_Å": ["2.8340 -2.8341 0.0000", "-2.8340 0.0000 -2.8340", "2.8340 2.8341 0.0000"], "supercell_matrix": [[3, 6, 3], [3, 0, 3], [3, 0, -3]], "nearest_image_Å": 17, "means_over_directions_in_r²SCAN": {"optical_permittivity": 11.67, "static_permittivity": 13.6, "mean_longitudinal_optical_phonon_meV": 36}, "masses_of_one_band_and_valley_in_HSE06": {"electron": {"density_of_states": 0.061, "harmonic_mean": 0.061}, "hole": {"density_of_states": 0.58, "harmonic_mean": 0.13}}}, "notes_on_the_results": {"notes_with_values_in_HSE06_unless_they_name_another_method": ["In the search for starts S_As–v_Ga(0) had another spin within 0.1 eV, so its spin is undecided.", "In HISS an atom ended over 0.25 Å from its start, so the values are for another structure than HSE06's.", "In HISS the range of the electron's barrier includes an extension from a point at which two orbitals seem to mix, which tends to be too high.", "In HISS the carrier changes its orbital on the defect between the minima. The curves keep to one orbital, so barriers beyond that change are less sure.", "In r²SCAN the carrier's orbital reaches across much of the cell, so its values may depend on the cell's size.", "In this host bonds that should be equal can come out slightly unequal. "]}, "run_times": ["HSE06 relaxation and search for lower electronic states in our DFT code, 3 runs (215 atoms): 32 to 81 s each on one H100.", "HSE06 in our DFT code: both charges' relaxations, the points of both curves, and the searches for lower electronic states (215 atoms): 379 s on one H100.", "HSE06 relaxation of the perfect supercell, and band edges in the primitive cell, in our DFT code (216 atoms): 13 s on one H200.", "HSE06 electron–phonon couplings with the band edges in our DFT code (215 atoms): 233 s on one H100.", "DD-r²SCAN in our DFT code: both charges' relaxations, the points of both curves, and the searches for lower electronic states (215 atoms): 479 s on one H100.", "DD-r²SCAN relaxation of the perfect supercell, and band edges in the primitive cell, in our DFT code (216 atoms): 17 s on one H100.", "HISS in our DFT code: both charges' relaxations, the points of both curves, and the searches for lower electronic states (215 atoms): 399 s on one H100.", "HISS relaxation of the perfect supercell, and band edges in the primitive cell, in our DFT code (216 atoms): 24 s on one H100.", "r²SCAN in our DFT code: both charges' relaxations, the points of both curves, and the searches for lower electronic states (215 atoms): 3,348 s on 32 vCPUs (AMD EPYC 9755).", "r²SCAN relaxation of the perfect supercell, and band edges in the primitive cell, in our DFT code (216 atoms): 34 s on 32 vCPUs (AMD EPYC)."]}